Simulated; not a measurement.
{"formula": "Y2Ru3Zn", "space_group": "R-3m", "property": "magnetic moments under pressure", "method": {"name": "r²SCAN, from cells of slightly less and more volume with the shape and atoms relaxed, at 0 K", "program": "dft", "known_error": "In our tests of r²SCAN on three strongly magnetic metals, the net moment's fall with pressure was within 12% of the measured one in two of them, but three times too small in YFe₂, and in 29 crystals whose d ln m/d ln V was 1 or more, another meta-GGA found no magnetic order in half, and typically differed by a factor of two in the rest."}, "notes": ["The remaining notes are on the crystal's structure and ground state.", "r²SCAN can give a metal moments that are too large, or that the real one lacks, and can choose the wrong order."], "caution": "The crystal's structure or ground state is in some doubt; see the notes after the results.", "values": {"log_moment_slope_with_log_volume": 2.16, "hydrostatic_bulk_modulus_GPa": 142}, "structure": {"cell": {"a": 5.342, "c": 12.947}, "sites": [["Y", "6c", 0, 0, 0.3769], ["Ru", "9d", 0.5, 0, 0.5], ["Zn", "3a", 0, 0, 0]], "relaxed_in": "r²SCAN", "starting_structure": "a calculated one from the Alexandria database"}, "ground_state": {"method": "r²SCAN", "program": "dft", "energy_above_hull_meV_per_atom": 1, "magnetic_order": "ferromagnetic", "kind_of_order_is_decided_in_this_method": false}, "notes_on_the_results": {"notes": ["With 2% less and more volume (steps of 0.02 in ln V), and the shape and atoms relaxed, in the same magnetic order, the pressure changes by +2.97 and −2.71 GPa, which is a bulk modulus of 142 GPa. Each 1% of volume changes a by 0.29% and c by 0.42%.", "The integral of the spin density's size, which is 0.51 μB per atom, changes by −4.26% when squeezed and by +4.37% when stretched, so d ln m/d ln V is 2.16. The net moment changes by −0.046 and +0.048 μB per formula unit.", "The remaining notes are on the crystal's structure and ground state.", "The magnetic order is undecided, since the lowest states are too close to rank with confidence.", "The ground state leaves out spin–orbit coupling, which is strong on Ru, and can change or remove the moments, and with them the order and any gap."]}, "run_times": {"this_property": ["r²SCAN relaxation in a fixed cell, 5 runs (6 atoms, 1,024 k-points, spin-polarised): from 11 s (1 step) to 19 s (3 steps) on 16 vCPUs (AMD EPYC), summing to 75 s."]}}